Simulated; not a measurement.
{"formula": "C2H5K2NO5S2", "space_group": "P2_1/c", "property": "spin–orbit splittings at the band edges", "method": {"name": "r²SCAN with spin–orbit coupling", "program": "dft", "known_error": "In our tests on 11 semiconductors with no atom heavier than tellurium, r²SCAN's split-off energies were typically 5% under the measured ones (in Carrier and Wei, arXiv:cond-mat/0403409), while its gaps are usually too narrow, and its spin splittings have had only one test against measurement (Sakano et al., arXiv:1205.3005)."}, "notes": ["The bands, and so the gap, were made self-consistent with spin–orbit coupling, with no atom moved.", "The crystal has an inversion, which with time reversal keeps every level twofold, so no band's spins are split.", "Coordinates of k are in the reciprocal axes of the conventional cell.", "The remaining notes are on the crystal's structure and ground state.", "The gap in r²SCAN+rVV10 is typically 20 to 30% too narrow, by our tests."], "caution": "The crystal's structure or ground state is in some doubt; see the notes after the results.", "structure": {"cell": {"a": 5.63, "b": 19.785, "c": 7.506, "beta": 95.86}, "sites": [["K", "4e", 0.0884, 0.0537, 0.2462], ["K", "4e", 0.1239, 0.2379, 0.4958], ["C", "4e", 0.235, 0.1062, 0.8446], ["C", "4e", 0.4961, 0.0864, 0.8746], ["O", "4e", 0.0865, 0.0641, 0.8931], ["O", "4e", 0.1839, 0.1622, 0.7736], ["O", "4e", 0.1832, 0.6712, 0.279], ["O", "4e", 0.381, 0.1711, 0.2118], ["O", "4e", 0.3755, 0.7117, 0.0239], ["N", "4e", 0.346, 0.6429, 0.666], ["H", "4e", 0.1716, 0.6252, 0.6537], ["H", "4e", 0.3606, 0.6828, 0.58], ["H", "4e", 0.3854, 0.6603, 0.7951], ["H", "4e", 0.4571, 0.5707, 0.487], ["H", "4e", 0.4751, 0.5445, 0.7154], ["S", "4e", 0.3838, 0.5682, 0.0713], ["S", "4e", 0.3907, 0.6627, 0.1749]], "relaxed_in": "r²SCAN+rVV10", "starting_structure": "a measured one from the Crystallography Open Database"}, "values": {"r²SCAN_gap_without_the_coupling_eV": 4.68, "r²SCAN_gap_with_the_coupling_eV": 4.68, "valence_top_at": "zone-boundary point k = (0.5, 0, 0)", "conduction_bottom_at": "Γ", "valence_spin_splitting_meV": 0, "valence_spin_splitting_coefficient_α_eV_Å": 0, "conduction_spin_splitting_meV": 0, "conduction_spin_splitting_coefficient_α_eV_Å": 0}, "ground_state": {"method": "r²SCAN+rVV10", "program": "dft", "energy_above_hull_meV_per_atom": 79, "magnetic_order": "none"}, "notes_on_the_results": {"notes": ["Without the coupling, neither edge is a threefold level that lies clear of the other bands, so no split-off energy is given.", "The remaining notes are on the crystal's structure and ground state.", "Its volume ends 6% smaller than in the measured structure from which it began."]}, "run_times": {"this_property": ["r²SCAN single point, 2 runs (68 atoms): 12 s (12 k-points) and 21 s (48 k-points) on 16 vCPUs (AMD EPYC).", "r²SCAN single point with band energies, 2 runs (68 atoms, 12 k-points): 13 s (bands at 20 k-points) and 22 s (bands at 44 k-points) on 16 vCPUs (AMD EPYC).", "r²SCAN+SOC single point with band energies (68 atoms, 12 k-points, with a search for the band edges over many further k-points): 42 s on 16 vCPUs (AMD EPYC).", "Together these used 29 vCPU-minutes."]}}